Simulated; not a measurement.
{"formula": "BaCF", "space_group": "C2/m", "property": "effective masses", "method": {"name": "r²SCAN without spin–orbit coupling or phonons, as the bare bands' conductivity masses, averaged over each edge's carriers at 300 K", "program": "The DFT code and BoltzTraP2 26.3.1", "known_error": "We have no test on bands as narrow as its holes', whose masses depend strongly on the functional, and whose real carriers often hop as small polarons, while in our tests the electrons' masses of 12 semiconductors were 8% off HSE06's."}, "notes": ["A carrier's mass is the harmonic mean over directions.", "The distance to the next band is the least at one k-point, among the states within 0.1 eV of the edge.", "Values are capped at 50 mₑ. A heavier mass is only rough, and the interpolation's noise can make it far too light.", "Coordinates of k are in the reciprocal axes of the conventional cell.", "The remaining notes are on the crystal's structure and ground state.", "The gap in r²SCAN is typically 20 to 30% too narrow, by our tests."], "values": {"electron_mass_mₑ": 0.91, "electron_masses_by_direction_mₑ": {"at 6° from a": 0.6, "along b": 1.2, "at 6° from the normal to the ab plane": 1.3}, "electron_density_of_states_mass_mₑ": 1.6, "effective_density_of_conduction_states_at_300_K_per_cm3": 5.2e+19, "conduction_bottom_at": "zone-boundary point k = (0.5, 0.5, 0)", "distance_to_the_next_conduction_band_eV": 1.66, "hole_mass_mₑ": 12, "hole_masses_by_direction_mₑ": {"along a": 6.0, "along b": 16, "normal to the ab plane": "over 50"}, "hole_density_of_states_mass_mₑ": 12, "effective_density_of_valence_states_at_300_K_per_cm3": 1e+21, "valence_top_at": "zone-boundary point k = (1, 0, −0.5)", "distance_to_the_next_valence_band_eV": 0.71}, "structure": {"cell": {"a": 7.715, "b": 4.382, "c": 7.659, "beta": 94.78}, "sites": [["Ba", "4i", 0.1488, 0, 0.2665], ["C", "4i", 0.4602, 0, 0.068], ["F", "4i", 0.176, 0, 0.6139]], "relaxed_in": "r²SCAN", "starting_structure": "a calculated one from the Alexandria database"}, "ground_state": {"method": "r²SCAN", "program": "dft", "energy_above_hull_meV_per_atom": 28, "magnetic_order": "none"}, "notes_on_the_results": {"notes": ["Holes, whose edge lies at the zone-boundary point k = (1, 0, −0.5): 6.05 mₑ along a, 16.4 along b and 53 normal to the ab plane, with a harmonic mean of 12.2. Their density-of-states mass, with all bands and valleys, is 12.0 mₑ. At the edge's own wavevector, the next band lies 0.87 eV lower. Among the states within 0.1 eV of the edge, that vertical distance falls to about 0.71 eV."]}, "run_times": {"this_property": ["r²SCAN single point with band energies, 2 runs (6 atoms, 72 k-points): 10 s (bands at 112 k-points) and 11 s (bands at 266 k-points) on 4 vCPUs (AMD EPYC).", "r²SCAN single point with band energies, 3 runs (6 atoms, 72 k-points): from 5 s to 6 s (both of those: bands at 320 k-points) on 16 vCPUs (AMD EPYC), summing to 17 s.", "BoltzTraP2, band interpolation and Boltzmann transport (6 atoms, 2 bands, 637 irreducible k-points): 7 s on 4 vCPUs (Intel Xeon).", "Together these used 6.4 vCPU-minutes."]}}